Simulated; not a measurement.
{"formula": "SrFeSbO5", "space_group": "C2/c", "property": "effective masses", "method": {"name": "r²SCAN+U without spin–orbit coupling or phonons, as the bare bands' conductivity masses, averaged over each edge's carriers at 300 K", "program": "The DFT code and BoltzTraP2 26.3.1"}, "notes": ["A carrier's mass is the harmonic mean over directions.", "The distance to the next band is the least at one k-point, among the states within 0.1 eV of the edge.", "The moments are held in their order, which a real crystal may have lost at 300 K. Another order, even of nearly the same energy, can halve or double a heavy mass.", "These masses can depend strongly on the U, and with the same U two codes differed by a quarter in one of our tests. Real carriers in such a crystal may hop as small polarons, which are left out.", "The remaining notes are on the crystal's structure and ground state.", "In our tests on oxides, the gap in r²SCAN with a U missed measured ones by 0.5 eV on average, and was about as often too wide as too narrow.", "r²SCAN+U can choose the wrong magnetic order, or give one to a crystal that really has none."], "caution": "Some of these results are doubtful; see the notes after them.", "structure": {"cell": {"a": 6.887, "b": 9.395, "c": 7.4, "beta": 113.45}, "sites": [["Sr", "4e", 0, 0.3328, 0.25], ["Fe", "4e", 0, 0.6869, 0.25], ["Sb", "4a", 0, 0, 0], ["O", "4e", 0, 0.0696, 0.25], ["O", "8f", 0.0979, 0.1963, 0.5974], ["O", "8f", 0.1994, 0.4416, 0.9185]], "relaxed_in": "r²SCAN+U (U = 2.5 eV on Fe)", "starting_structure": "a calculated one from the Alexandria database"}, "values": {"electron_mass_mₑ": 2.5, "electron_masses_by_direction_mₑ": {"at 2° from c": 1.3, "at 2° from the normal to the bc plane": 2.3, "along b": 26}, "electron_density_of_states_mass_mₑ": 2.9, "effective_density_of_conduction_states_at_300_K_per_cm3": 1.2e+20, "distance_to_the_next_conduction_band_of_its_spin_eV": 0.14, "hole_mass_mₑ": 3.5, "hole_masses_by_direction_mₑ": {"at 9° from the normal to the ab plane": 1.8, "at 9° from a": 5.5, "along b": 9.3}, "hole_density_of_states_mass_mₑ": 3.4, "effective_density_of_valence_states_at_300_K_per_cm3": 1.6e+20, "distance_to_the_next_valence_band_of_its_spin_eV": 0.07}, "ground_state": {"method": "r²SCAN+U", "program": "dft", "energy_above_hull_meV_per_atom": 18, "magnetic_order": "antiferromagnetic"}, "notes_on_the_results": {"notes": ["The magnetic cell is twice as large as the crystal's primitive cell. That folds the bands, so the next band can be the same one, brought from another wavevector."], "on_the_method": {"known_error": "We have no test on magnets or on bands as narrow as its holes', whose masses depend strongly on the functional and the U, and whose real carriers often hop as small polarons."}}, "run_times": {"this_property": ["r²SCAN+U single point with band energies, 5 runs (32 atoms, 96 k-points, spin-polarised): from 44 s (bands at 24 k-points) to 2.0 min (bands at 320 k-points) on 16 vCPUs (AMD EPYC), summing to 7.7 min.", "BoltzTraP2, band interpolation and Boltzmann transport (32 atoms, 18 bands, 314 irreducible k-points): 7 s on 4 vCPUs (AMD EPYC).", "Together these used 2.1 vCPU-hours."]}}